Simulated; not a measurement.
{"formula": "Rh2CuZn", "space_group": "Cm", "property": "plasma frequency and Fermi velocity", "method": {"name": "r²SCAN", "program": "The DFT code and BoltzTraP2 26.3.1", "known_error": "In our tests on 28 metals, its plasma frequencies missed the measured ones by 13% in the median and were mostly too high, most of all in the magnets Fe and FeSn, at 1.7 and 2.6 times the measured."}, "notes": ["BoltzTraP2 interpolated the bands from 3007 irreducible k-points. The sums over the Fermi surface are at 300 K, without spin–orbit coupling. The plasma frequency is Drude's, unscreened. All electrons are taken to have one mean free path λ, which isn't calculated. Correlations that make electrons heavier are left out."], "values": {"plasma_frequency_eV": 4.1, "rms_fermi_velocity_1e5_m_per_s": 3.1, "resistivity_times_mean_free_path_1e-16_ohm_m2": 10.2, "lowest_plasma_frequency_eV": 3.63, "highest_plasma_frequency_eV": 4.73, "resistivity_times_mean_free_path_along_best_axis_1e-16_ohm_m2": 8.28, "resistivity_times_mean_free_path_along_worst_axis_1e-16_ohm_m2": 12.9}, "structure": {"cell": {"a": 8.778, "b": 2.741, "c": 4.465, "beta": 101.64}, "sites": [["Rh", "2a", 0, 0, 0], ["Rh", "2a", 0.2529, 0, 0.769], ["Cu", "2a", 0.5015, 0, 0.5016], ["Zn", "2a", 0.7515, 0, 0.273]], "relaxed_in": "r²SCAN", "starting_structure": "a calculated one from the Alexandria database"}, "ground_state": {"method": "r²SCAN", "program": "dft", "energy_above_hull_meV_per_atom": 85, "magnetic_order": "none"}, "notes_on_the_results": {"notes": ["The plasma frequency is 4.73 eV along b, 3.85 at 24° from [10−1] and 3.63 at 12° from [101], with a root mean square of 4.10. On their own k-mesh, these sums have 0.88 states per eV and atom at the Fermi level.", "The resistivity times λ is 8.28 × 10⁻¹⁶ Ω m² along b, 10.6 at 4° from a and 12.9 at 4° from the normal to the ab plane, with a harmonic mean of 10.2."]}, "run_times": {"this_property": ["r²SCAN single point with band energies, 3 runs (4 atoms, 972 k-points): from 27 s (bands at 320 k-points) to 43 s (bands at 457 k-points) on 4 vCPUs (Intel Xeon), summing to 1.8 min.", "r²SCAN single point with band energies, 3 runs (4 atoms, 972 k-points): from 10 s (bands at 1,031 k-points) to 24 s (bands at 1,504 k-points) on 16 vCPUs (Intel Xeon), summing to 51 s.", "BoltzTraP2, band interpolation and Boltzmann transport, 3 runs (4 atoms, 5 bands): from 6 s (457 irreducible k-points) to 49 s (3,007 irreducible k-points) on 4 vCPUs (AMD EPYC), summing to 63 s.", "Together these used 25 vCPU-minutes."]}}